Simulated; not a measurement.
{"defect": "interstitial O", "place": "6.2 Å into the amorphous SiO₂ from interface 2, amorphous InGaZnO₄ over amorphous SiO₂", "stack": "amorphous SiO₂ on amorphous InGaZnO₄", "series": ["interstitial O in a stack of amorphous SiO₂ on amorphous InGaZnO₄, by its depth at interface 1, amorphous InGaZnO₄ under amorphous SiO₂"], "model": "The clean cell has 245 atoms and is 11.0 × 11.0 Å in the plane. It repeats 14 Å of amorphous InGaZnO₄ and 12 Å of amorphous SiO₂, with no vacuum. The periodic stack has 14 Å of amorphous InGaZnO₄ and 12 Å of amorphous SiO₂, with two abrupt interfaces and no hydrogen. Both glasses were melted and quenched together, with walls to keep their cations from mixing, on the learned potential NEP89, and then annealed on the learned potential PET-MAD, while a restraint kept the layers from polarising along the normal. This one was chosen from 8 that r²SCAN relaxed, by their energies, gaps, built-in fields and odd coordinations. r²SCAN aged it by keeping whichever of 644 local disturbances lowered it, and relaxed its atoms and its period at a fixed area. The disorder of so small a cell leaves a built-in field of about 0.6 V/nm in the amorphous SiO₂, in r²SCAN. It is one model of many possible local structures.", "method": "Plane-wave PAW DFT in our DFT code, with waves that fade out about a cutoff of 510 eV and end at 561, the one k-point (¼, ¼, ¼) and 0.01 eV of Gaussian smearing. The meta-GGA r²SCAN and the screened hybrid HSE06 each relaxed all the atoms, at a fixed lattice. The learned potential PET-MAD, which knows no charge, relaxed 104 starts near this site and proposed 28 forms. Rough neutral single points, and then the relaxed states' orbitals, suggested which charges could be stable with the Fermi level between about -0.8 and 4.2 eV on HSE06's scale below. No charge past ±4 was tried, nor past ±2 in a cell that differs from the clean one only by an O atom or an added H. r²SCAN relaxed the likeliest forms, and some that were built by rule, with the charge +1, 0, −1 or −2. In each charge that it held, it also relaxed any new form among the lowest two that another learned potential found from those forms and 32 or more distortions. That search had two rounds, whose starts and forms are counted together, repeats included. The second had more and other distortions, and handed up to twice as many forms to r²SCAN. HSE06 relaxed the lowest of them and further starts, with the charge 0. Each charge's lowest state was then solved again, in every functional, with a free spin and a search for lower electronic states. A charge counts only if it stays at the defect. Its periodic images are removed by this study's own solution of Komsa and Pasquarello's model, with a Gaussian charge and a fitted dipole between layers of calculated permittivity, lined up at the far atoms. As a check, HSE06 relaxed each state again in a cell of twice the area, without that search. A layer's band edges are calculated apart, in the same functional on a k-mesh, and lined up by the potential at its inner atoms. They are the bulk material's, and lack a thin layer's confinement, though a monolayer's are those of the lone sheet. A crystal's have r²SCAN's shift from spin–orbit coupling, which nothing else has, and a glass's lie in the tails of its bands. No energy has vibrations or temperature.", "known_errors": "Against 10 measured levels of dangling bonds at Si and SiC under SiO₂, HSE06 was 0.58 eV off on average (28% of the gap). That failed our check, as it did no better between like cases than predicting no change. On Si its +1/0 levels were on average 0.31 eV too low (28%), and its 0/−1 levels 0.13 eV too high (12%). On SiC those of a C adatom over a second-layer C, which may not be the measured centre, were 2.01 eV too high (62%). Against 46 measured levels of main-group defects in bulk crystals, placed in the middle of such stacks' channels, HSE06 gave a value for 43, and was 0.13 eV off on average (7% of the gap). That missed our marks, but beat predicting no change between like cases. Against 24 measured levels of transition metals placed likewise, HSE06 was 0.18 eV off on average (13% of the gap). That passed our check. Against 9 measured levels in insulators, which are less surely assigned, HSE06 gave a value for 7, and was 0.54 eV off on average (8% of the insulator's calculated gap), mostly too low. That missed our marks, but beat predicting no change between like cases. Against 36 measured valence offsets at insulators, HSE06 was 0.73 eV off on average (36% of their size), mostly too low. That missed our marks, but beat predicting no change between like cases. HSE06's isotropic hyperfine couplings were a median of 22% from 9 measured ones. That missed our marks, but beat predicting no change between like cases. This stack's HSE06 barrier for holes from amorphous InGaZnO₄ into amorphous SiO₂, as a mean over its interfaces, is 0.81 eV (51%) under one laboratory's measurement. A 4×4 k-mesh moved r²SCAN's formation energies of seven defects by up to 0.03 eV (about 1%) in a stack on Si that is 12 Å wide, and a Si vacancy's by 0.18 eV (about 5%) in one of 11 Å. The search for forms had one round unless the method says two, and it can miss a lower one, above all in a glass. After one round, a harder search put some charge over 0.1 eV lower in r²SCAN in 18 of 70 random defects, by 0.55 eV on average (19% of those formation energies) and up to 1.3. After two, a third round did so in 8 of 50 others, by 0.47 eV on average (23% of those formation energies) and up to 1.0. A state with fewer than two unpaired electrons had our DFT code's light search for lower electronic states, and its standard one lowered none of 180 such states. In 139 defects, VASP's r²SCAN levels on the same structures differed by 0.02 eV on average (0.8% of the first layer's HSE06 gap).", "notes": ["Other charges were tried only in r²SCAN, which gave none that HSE06 took up. This cell can't show a shallow level.", "The defect may have further levels in its own layer's wider gap, since a charge whose orbital lies in the bands of amorphous InGaZnO₄ can't be kept on it here."], "conventions": "Edges, levels and orbitals count from each functional's own valence edge of amorphous InGaZnO₄, where that layer comes nearest to the defect. A formation energy has the Fermi level there, and exchanges atoms with O₂ molecules. Atoms keep their numbers in the clean stack. The near atoms' places count from the defect's centre, with z across the layers. Each is at its periodic image nearest that, so a bond may cross the cell's edge. An IAO charge is an atom's charge in our DFT code's intrinsic atomic orbitals.", "band_edges_eV": {"HSE06": {"amorphous InGaZnO₄": {"valence": 0.0, "conduction": 2.62}, "amorphous SiO₂": {"valence": -0.74, "conduction": 6.73}}, "HISS": {"amorphous InGaZnO₄": {"valence": 0.0, "conduction": 3.55}, "amorphous SiO₂": {"valence": -0.88, "conduction": 7.66}}, "TASK": {"amorphous InGaZnO₄": {"valence": 0.0, "conduction": 2.47}, "amorphous SiO₂": {"valence": -0.95, "conduction": 7.55}}, "r²SCAN": {"amorphous InGaZnO₄": {"valence": 0.0, "conduction": 1.51}, "amorphous SiO₂": {"valence": -0.74, "conduction": 5.63}}}, "lowest held charges as the Fermi level rises through the gap of amorphous InGaZnO₄": {"HSE06": ["0"], "HISS": ["0"], "TASK": ["0"], "r²SCAN": ["0"]}, "charge_states": [{"charge": "0", "formation_energy_eV": {"HSE06": 1.67, "HISS": 1.61, "r²SCAN": 1.58}, "in_HSE06": {"net_spin_moment_mu_B": 0, "atoms": [{"atom": "O246", "bonds_angstrom": {"O236": 1.443, "Si146": 1.66}, "bond_angles_degrees": [108.2], "iao_charge": -0.48}, {"atom": "Si146", "bonds_angstrom": {"O193": 1.583, "O96": 1.6, "O197": 1.602, "O246": 1.66}, "bond_angles_degrees": [100.9, 109.1, 109.7, 110.8, 112.7, 113.1], "iao_charge": 1.86, "iao_charge_in_the_clean_stack": 1.86}, {"atom": "O236", "bonds_angstrom": {"O246": 1.443, "Si166": 1.647}, "bond_angles_degrees": [103.8], "iao_charge": -0.48, "iao_charge_in_the_clean_stack": -0.91}], "new_bonds_angstrom": {"In21–O82": 2.27, "Si146–O246": 1.66, "O236–O246": 1.44}, "broken_bonds_angstrom": {"Si146–O236": 2.52}, "largest_move_of_a_host_atom_angstrom": {"within 5 Å": 0.85, "beyond": 0.32}, "included_correction_for_periodic_images_eV": 0.0, "near_atoms_angstrom": {"O246": [0.0, 0.0, 0.0], "O236": [-0.03, 1.13, 0.9], "Si146": [1.54, -0.16, -0.59], "Si166": [-0.14, 0.44, 2.39], "O193": [1.52, -1.66, -1.09], "O96": [2.58, 0.0, 0.62], "O197": [1.88, 0.88, -1.77], "O186": [-1.36, -0.58, 2.51], "O93": [1.24, -0.16, 2.95], "O238": [-3.57, -0.62, -0.66], "O82": [-0.42, 1.78, 3.31], "Si168": [2.2, -3.11, -1.12], "Si173": [3.85, 0.9, 0.99], "O86": [-2.46, -1.9, -2.67], "O139": [-3.79, 1.66, 0.75], "Si163": [-2.78, -1.24, 2.93], "Si161": [2.87, 1.87, -2.57]}}, "change of HSE06's formation energy in a cell of twice the area, eV": 0.01, "higher_forms_without_the_electronic_search": {"HSE06": [{"eV_higher": 0.06, "net_spin_moment_mu_B": 0, "new_bonds_angstrom": {"Si172–O246": 1.65, "O229–O246": 1.46}, "broken_bonds_angstrom": {"Si172–O229": 2.49}}], "r²SCAN": [{"eV_higher": 0.09, "net_spin_moment_mu_B": 0, "new_bonds_angstrom": {"Si146–O246": 1.62, "Si166–O246": 1.61, "O197–O236": 1.48}, "broken_bonds_angstrom": {"Si146–O197": 2.3, "Si166–O236": 4.04}}, {"eV_higher": 0.15, "net_spin_moment_mu_B": 0, "new_bonds_angstrom": {"O139–O246": 1.47, "Si142–O246": 1.66}, "broken_bonds_angstrom": {"O139–Si142": 2.47}}, {"eV_higher": 0.21, "net_spin_moment_mu_B": 0, "new_bonds_angstrom": {"Si166–O246": 1.64, "O236–O246": 1.46}, "broken_bonds_angstrom": {"Si166–O236": 2.67}}, {"eV_higher": 0.34, "net_spin_moment_mu_B": 0, "new_bonds_angstrom": {"Si142–O246": 1.65, "O238–O246": 1.5}}, {"eV_higher": 0.39, "net_spin_moment_mu_B": 0, "new_bonds_angstrom": {"Si146–O246": 1.65, "O193–O246": 1.49}, "broken_bonds_angstrom": {"Si146–O193": 2.23}}]}}], "to_add_to_HSE06's_formation_energies_eV": {"with O from amorphous SiO₂ that is in equilibrium with the element Si": 4.29}, "charges_tried_and_not_held": {"r²SCAN": {"+1": "the charge or a change of bonds went elsewhere in the stack", "−1": "an electron lay in the stack's own empty states, wholly or in part", "−2": "an electron lay in the stack's own empty states, wholly or in part"}}, "agreement_of_the_functionals": {"formation_energies_of_one_sign": "1 of 1"}, "run_times": ["r²SCAN relaxation in our DFT code, 17 runs (245 to 246 atoms): 102 to 3,274 s each on 16 vCPUs (AMD EPYC, Intel Xeon, Intel Xeon 6975P-C).", "search of the defect's forms with the learned potential PET-MAD, 2 runs (246 atoms): 353 to 654 s each on 16 vCPUs (AMD EPYC).", "r²SCAN single point with a search for lower states in our DFT code, 3 runs (245 to 246 atoms): 126 to 196 s each on 16 vCPUs (AMD EPYC).", "r²SCAN rough single points on the proposed forms in our DFT code, 7 runs (246 atoms): 102 to 212 s each on 16 vCPUs (AMD EPYC, AMD EPYC 9755, Intel Xeon, Intel Xeon 6975P-C).", "relaxations with a learned potential, and not DFT, 2 runs (246 atoms): 13 s each on one shared H100.", "HSE06 relaxation in our DFT code (245 atoms): 22 s on one H200.", "HSE06 single point with a search for lower states in our DFT code (245 atoms): 39 s on one H200.", "HSE06 relaxation in our DFT code, 2 runs (246 atoms): 367 to 380 s each on 16 vCPUs (AMD EPYC).", "HSE06 single point with a search for lower states in our DFT code (246 atoms): 37 s on one H100.", "HISS single point with a search for lower states in our DFT code (246 atoms): 54 s on one H100.", "HISS single point with a search for lower states in our DFT code (245 atoms): 61 s on one H200.", "TASK single point with a search for lower states in our DFT code (246 atoms): 13 s on one H100.", "TASK single point with a search for lower states in our DFT code (245 atoms): 119 s on 16 vCPUs (AMD EPYC).", "r²SCAN relaxation in our DFT code (245 atoms): 14 s on one H100.", "HSE06 relaxation in our DFT code, 2 runs (490 to 491 atoms): 27 to 42 s each on one H100."]}